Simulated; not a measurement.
{"series": "Core levels after a step on several surfaces: first AlMe₃ monomer dissociates at its bond to Me; then the fragment gives Me to the face; and in this step the fragment gives Me to the face", "what_changes": "the surface", "about": "These values are gathered from the members' own records, and the series may have further members that aren't given here. A pair of members is compared in the methods that have both. The methods disagree on it if two put it in opposite orders, each by more than any stated margin, and it's otherwise too close to tell if one is within that margin. Signs are counted likewise. A percentage is null where the mean size is within the margin. Agreement between methods doesn't show that they're right.", "quantities": [{"quantity": "Al 2p3/2 binding energy from the Fermi level, in eV", "methods_and_checks": ["Plane-wave PAW DFT in VASP 6.6.1, as the difference of total energies with and without a core hole, corrected on a surface for the hole's periodic images. Each functional takes the same structure, which r²SCAN+rVV10 in our DFT code relaxed, mostly from a learned potential's proposal. Each element's binding energies are tied to one measured line, so the functionals' agreement on their size shows little, and it's their changes between members that test them. The runs have a frozen core, and on our test molecules r²SCAN's 2p shifts of Al, Si, P and S were on average 6 to 7% larger than all-electron PySCF's, by up to 0.6 eV, and some metals' were off by as large a share or more. A small shift whose initial- and final-state parts nearly cancel can be off by a larger one. A member with unlike atoms of an element gives the sort that its note names. Unless the quantity names an element, that atom can be of another element from one member to the next, as the one that binds comes first. Outside metals each face has its own zero, its vacuum level, so a change of binding energy between faces includes that of their potentials, and spectra wouldn't show it as it stands. Members can differ in their site and coverage, and their own records have the known errors."], "members": [{"member": "bare Co(0001)", "note": "2p3/2 of Al, bonded to 4 Co of the surface; its sort is unchecked against measurements", "r²SCAN": 72.13, "RPBE": 72.25, "PBEsol": 72.36}, {"member": "bare Mo(110)", "note": "2p3/2 of Al, bonded to 4 Mo of the surface; its sort is unchecked against measurements", "r²SCAN": 71.71, "RPBE": 71.84, "PBEsol": 71.96}, {"member": "bare W(110)", "note": "2p3/2 of Al, bonded to 4 W of the surface; its sort is unchecked against measurements", "r²SCAN": 71.58, "RPBE": 71.7, "PBEsol": 71.83}], "agreement": {"margin": 0.1, "all methods": {"on_each_member's_sign": {"agree": 3, "disagree": 0}, "on_each_pair's_order": {"agree": 3, "disagree": 0}}, "RPBE against r²SCAN": {"on_each_member's_sign": {"agree": 3, "disagree": 0}, "on_each_pair's_order": {"agree": 3, "disagree": 0}, "mean_difference": 0.123, "mean_absolute_difference_as_percent_of_the_mean_size": 0.2, "mean_absolute_difference_in_changes_between_members_as_percent_of_their_mean_size": 1.8}, "PBEsol against r²SCAN": {"on_each_member's_sign": {"agree": 3, "disagree": 0}, "on_each_pair's_order": {"agree": 3, "disagree": 0}, "mean_difference": 0.243, "mean_absolute_difference_as_percent_of_the_mean_size": 0.3, "mean_absolute_difference_in_changes_between_members_as_percent_of_their_mean_size": 3.6}}}, {"quantity": "C 1s binding energy from the Fermi level, in eV", "methods_and_checks": ["Plane-wave PAW DFT in VASP 6.6.1, as the difference of total energies with and without a core hole, corrected on a surface for the hole's periodic images. Each functional takes the same structure, which r²SCAN+rVV10 in our DFT code relaxed, mostly from a learned potential's proposal. Each element's binding energies are tied to one measured line, so the functionals' agreement on their size shows little, and it's their changes between members that test them. The runs have a frozen core, and on our test molecules r²SCAN's 2p shifts of Al, Si, P and S were on average 6 to 7% larger than all-electron PySCF's, by up to 0.6 eV, and some metals' were off by as large a share or more. A small shift whose initial- and final-state parts nearly cancel can be off by a larger one. A member with unlike atoms of an element gives the sort that its note names. Unless the quantity names an element, that atom can be of another element from one member to the next, as the one that binds comes first. Outside metals each face has its own zero, its vacuum level, so a change of binding energy between faces includes that of their potentials, and spectra wouldn't show it as it stands. Members can differ in their site and coverage, and their own records have the known errors."], "members": [{"member": "bare Co(0001)", "note": "1s of C in CH3, bonded to 3 H, and to 3 Co of the surface; its sort is unchecked against measurements", "r²SCAN": 283.88, "RPBE": 283.97, "PBEsol": 284.02}, {"member": "bare Mo(110)", "note": "1s of C in CH3, bonded to 3 H, and to 3 Mo of the surface; its sort is unchecked against measurements", "r²SCAN": 284.25, "RPBE": 284.3, "PBEsol": 284.35}, {"member": "bare W(110)", "note": "1s of C in CH3, bonded to 3 H, and to 3 W of the surface; its sort is unchecked against measurements", "r²SCAN": 284.43, "RPBE": 284.48, "PBEsol": 284.53}], "agreement": {"margin": 0.1, "all methods": {"on_each_member's_sign": {"agree": 3, "disagree": 0}, "on_each_pair's_order": {"agree": 3, "disagree": 0}}, "RPBE against r²SCAN": {"on_each_member's_sign": {"agree": 3, "disagree": 0}, "on_each_pair's_order": {"agree": 3, "disagree": 0}, "mean_difference": 0.0633, "mean_absolute_difference_as_percent_of_the_mean_size": 0.0, "mean_absolute_difference_in_changes_between_members_as_percent_of_their_mean_size": 7.3}, "PBEsol against r²SCAN": {"on_each_member's_sign": {"agree": 3, "disagree": 0}, "on_each_pair's_order": {"agree": 3, "disagree": 0}, "mean_difference": 0.113, "mean_absolute_difference_as_percent_of_the_mean_size": 0.0, "mean_absolute_difference_in_changes_between_members_as_percent_of_their_mean_size": 7.3}}}, {"quantity": "shift from the substrate's own line, of a surface atom that the species has changed, in eV", "methods_and_checks": ["Plane-wave PAW DFT in VASP 6.6.1, as the difference of total energies with and without a core hole, corrected on a surface for the hole's periodic images. Each functional takes the same structure, which r²SCAN+rVV10 in our DFT code relaxed, mostly from a learned potential's proposal. Each element's binding energies are tied to one measured line, so the functionals' agreement on their size shows little, and it's their changes between members that test them. The runs have a frozen core, and on our test molecules r²SCAN's 2p shifts of Al, Si, P and S were on average 6 to 7% larger than all-electron PySCF's, by up to 0.6 eV, and some metals' were off by as large a share or more. A small shift whose initial- and final-state parts nearly cancel can be off by a larger one. A member with unlike atoms of an element gives the sort that its note names. Unless the quantity names an element, that atom can be of another element from one member to the next, as the one that binds comes first. Outside metals each face has its own zero, its vacuum level, so a change of binding energy between faces includes that of their potentials, and spectra wouldn't show it as it stands. Members can differ in their site and coverage, and their own records have the known errors."], "members": [{"member": "bare Co(0001)", "note": "2p3/2 of surface Co bonded to 9 Co, and to C of the species; its own record has a doubt; its sort is unchecked against measurements", "r²SCAN": -0.06, "RPBE": -0.14, "PBEsol": -0.15}, {"member": "bare Mo(110)", "note": "3d5/2 of surface Mo bonded to 10 Mo, and to C of the species; its sort is unchecked against measurements", "r²SCAN": -0.16, "RPBE": -0.17, "PBEsol": -0.17}, {"member": "bare W(110)", "note": "4f7/2 of surface W bonded to 10 W, and to C of the species; its sort is unchecked against measurements", "r²SCAN": -0.2, "RPBE": -0.2, "PBEsol": -0.19}], "agreement": {"margin": 0.1, "all methods": {"on_each_member's_sign": {"agree": 2, "disagree": 0, "too_close_to_tell": 1}, "on_each_pair's_order": {"agree": 0, "disagree": 0, "too_close_to_tell": 3}}, "RPBE against r²SCAN": {"on_each_member's_sign": {"agree": 2, "disagree": 0, "too_close_to_tell": 1}, "on_each_pair's_order": {"agree": 0, "disagree": 0, "too_close_to_tell": 3}, "mean_difference": -0.03, "mean_absolute_difference_as_percent_of_the_mean_size": 21.4, "mean_absolute_difference_in_changes_between_members_as_percent_of_their_mean_size": null}, "PBEsol against r²SCAN": {"on_each_member's_sign": {"agree": 2, "disagree": 0, "too_close_to_tell": 1}, "on_each_pair's_order": {"agree": 0, "disagree": 0, "too_close_to_tell": 3}, "mean_difference": -0.03, "mean_absolute_difference_as_percent_of_the_mean_size": 26.2, "mean_absolute_difference_in_changes_between_members_as_percent_of_their_mean_size": null}}}]}